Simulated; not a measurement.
{"formula": "Tb3WO6(BO3)", "space_group": "P6_3", "property": "point defect", "of": {"defect": "Mg on Tb's site"}, "method": {"name": "DD-RSH-CAM supercell at one k-point, with the atoms held where r²SCAN left them after a search in PBEsol, and corrected for its size", "program": "VASP 6.6.1, with our DFT code for the band gap and the permittivities, and pydefect 0.10.1 for the correction", "known_error": "Four deep acceptors' levels were 0.4 to 1.2 eV deeper than measured."}, "notes": ["Charges from +3 to −1 were calculated, in a supercell of 84 atoms whose images lie 10.0 Å apart. There, at one mean-value k-point, away from Γ, VASP relaxed 15 defect structures with PBEsol, and then, with r²SCAN, the best at each charge that the defect held. A relaxation stops, often at its first step in the second functional, once it is predicted to gain under 4 meV more in the first or 8 meV in the second, and that gain is counted. One that runs out of steps may have up to 50 meV left. The size correction (after Kumagai and Oba) uses a static permittivity of 14.2 to 15.8 by axis.", "A real Tb ion may take a hole itself, and turn tetravalent, so a state or level that has holes on other atoms may not be real.", "This Mg has no valence electron left to give once the defect's charge is −1, so at +1 the further holes are on the host's atoms. Only the nearest neighbours are listed, so longer bonds may be left out.", "The remaining notes are on the crystal's structure and ground state.", "Tb is calculated as trivalent, with its 4f electrons held in the core, so their moment and levels are left out. Its PAW file is pslibrary's, regenerated with an added f projector that was set by agreement with VASP.", "Tb's filled 4f level can really lie above the anions' bands, and narrow the gap greatly.", "The gap in r²SCAN is usually too narrow, unless a real 4f level lies inside it.", "The ground state's values with spin–orbit coupling are our DFT code's without it, plus the changes that VASP finds in r²SCAN, since our DFT code can't add it with our PAW files that hold 4f electrons in the core."], "caution": "Some of these results are doubtful; see the notes after them.", "structure": {"cell": {"a": 8.478, "c": 5.363}, "sites": [["Tb", "6c", 0.0833, 0.358, 0], ["W", "2b", "1/3", "2/3", 0.458], ["B", "2a", 0, 0, 0.3368], ["O", "6c", 0.0523, 0.181, 0.3462], ["O", "6c", 0.1337, 0.619, 0.2245], ["O", "6c", 0.1977, 0.7315, 0.6653]], "relaxed_in": "r²SCAN", "starting_structure": "a calculated one from the Materials Project"}, "values": {"host_band_gap_eV": 6.19, "stable_charges": [1, -1], "transition_levels": [{"charges": "+1/-1", "above_valence_band_eV": 2.2, "below_conduction_band_eV": 3.99}]}, "ground_state": {"method": "r²SCAN", "program": "our DFT code", "energy_above_hull_meV_per_atom": 3, "magnetic_order_without_4f_moments": "none"}, "notes_on_the_results": {"notes": ["VASP then ran DD-RSH-CAM on four of the defect's structures and on the perfect cell, with the atoms held. Those are the states that were stable in r²SCAN or might become so, and the hybrid hasn't tested any other charge. The valence-band top is the perfect cell's highest level, moved by r²SCAN's step from its k-point to the true top, and the gap of 6.2 eV is DD-RSH-CAM's by our DFT code. These values leave out spin–orbit coupling, which narrows the ground state's gap by 0.06 eV. The 4f electrons of Tb are held in the core, so any band edge, level or trapping that they would bring is left out. DD-RSH-CAM's share of exact exchange falls from 100% at short range to 24% at long range, which is the inverse of the crystal's electronic permittivity, and is half way between at 0.3 Å. Where a band edge is made of d levels whose shell isn't full, DD-RSH-CAM's gap can be far too wide: by 1 to 3 eV in the monoxides from MnO to NiO (Liu et al., 2020, J. Phys.: Condens. Matter 32, 015502). In our tests it is 0.7 eV too wide in TiO₂, whose shell is empty, and in LiCoO₂, whose cobalt has no moment, it is 6.5 eV where HSE06 gives 4.2.", "As the Fermi level rises through the gap, the defect's charge goes from +1 to −1. (+1/−1) lies 2.20 eV above the valence-band top and 3.99 eV below the conduction-band bottom. It takes more than one electron at once (negative U), and there the charge 0 lies 0.36 eV higher.", "Counting from the valence-band top, the study from r²SCAN's energies, in HSE06's gap of 4.9 eV, has (+1/0) at 1.04 eV; (0/−1) at 1.22 eV. That puts (+1/0) 3.82 eV and (0/−1) 3.64 eV below HSE06's conduction-band bottom. That study's energy at a charge of 0 isn't plain r²SCAN's, whose self-interaction tends to spread a carrier. The trapped hole's energy is taken from its orbital, as calculated in the same structure without that carrier.", "At a charge of −1, it has 6 O at 2.03 to 2.37 Å, where Tb had 8 O at 2.26 to 2.60 Å (of which 2 O are now 2.91 to 3.09 Å away), and lies 0.3 Å off the site. At a charge of +1, it has 6 O at 1.97 to 2.36 Å, where Tb had 8 O at 2.26 to 2.60 Å (of which 2 O are now 2.80 to 3.12 Å away), and lies 0.4 Å off the site, and one O atom has moved 1.3 Å off its site, and two O have formed a bond of 1.48 Å.", "At a charge of 0, DD-RSH-CAM leaves a force of 1.5 eV/Å, net of any in the perfect cell, on an atom of a localised state that misses being stable by 0.36 eV, so that state might gain up to some tenths of an eV by relaxing. With self-interaction taken out, the study in r²SCAN traps a hole 1.22 eV from the valence-band top, at a charge of 0. Methods can differ by half an eV or more on such a carrier, even on one structure."]}, "run_times": {"this_property": ["Our DFT code, r²SCAN DFPT permittivity and Born charges with their ground state (28 atoms, 45 k-points): 2.3 min on 16 vCPUs (AMD EPYC).", "Our DFT code, RPA@r²SCAN dielectric matrix at one q-point with its ground state (28 atoms, 2 k-points, 1,393 empty bands, 150 eV screening cutoff): 44 s on 16 vCPUs (Intel Xeon).", "Our DFT code, DD-RSH-CAM single point (28 atoms, 36 k-points): 63 s on 16 vCPUs (AMD EPYC).", "Our DFT code, DD-RSH-CAM's screened stand-in single point with band energies (28 atoms, 36 k-points, bands at 2 k-points): 5.8 min on 16 vCPUs (Intel Xeon).", "Our DFT code, r²SCAN single point (28 atoms, 45 k-points): 21 s on 4 vCPUs (AMD EPYC).", "Our DFT code, HSE06 single point with band energies (28 atoms, 36 k-points, bands at 2 k-points): 3.3 min on 16 vCPUs (Intel Xeon).", "Our DFT code, r²SCAN single point with band energies (28 atoms, 96 k-points, bands at 4 k-points): 22 s on 4 vCPUs (Intel Xeon).", "Our DFT code, r²SCAN DFPT Γ-point phonons, permittivity and Born charges with their ground state (28 atoms, 45 k-points): 39 min on 4 vCPUs (AMD EPYC 9R45).", "pydefect, finite-size charge corrections, 27 runs: 2 to 4 s each on 4 vCPUs, summing to 77 s.", "Its runs, timed or not, include those on the perfect crystal, and the semilocal search for the defect's structures."]}}